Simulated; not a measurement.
{"formula": "HfFe4Zn", "space_group": "F-43m", "property": "relaxed structure and formation energy", "method": {"name": "r²SCAN", "program": "dft", "known_error": "On magnetic metals in our tests, it missed measured formation enthalpies by 0.08 eV per atom and volumes by 2% on average. Its competing phases and elements may have used any of our builds. Put on one zero, their energies agreed within 0.13 meV per atom in nine of ten, but about one magnetic run in fifty ended in another state."}, "notes": ["A learned potential took the relaxation's first steps, and DFT finished it. No distortion of lower symmetry was looked for, except any that an order of spins or orbitals brings, so the crystal may be unstable against one.", "The values with spin–orbit coupling rest on a further run, with no atom moved and the spins started along c. All the others leave it out.", "The hull is built from a list of measured and predicted phases of these elements, in the same method. Most of those were relaxed by a learned potential and then loosely by DFT, which in a few left the potential's cell as it was.", "In our tests the cohesive energies of 22 transition metals missed by 0.4 eV per atom on average, and a compound carries its elements' errors in proportion.", "The states at the Fermi level are averaged over about 0.1 eV.", "The formation energy is relative to hcp Hf, ferromagnetic bcc Fe and hcp Zn.", "Our list of phases has no other structure of this formula, so none was compared.", "r²SCAN puts the magnetic metals Cr, Fe and Co too low in energy beside many of their compounds, so one that has been made can seem unstable, most of all where that element is among its competing phases. In our tests, the formation energies of CoSb, Co₂P, Zr₂Co, HfCo₂, FeGe, FeSi and Cr₃Si lay about 0.1 to 0.2 eV per atom above measured ones, but those of Pt's alloys with Cr or Fe (CrPt₃, FePt, FePt₃ and Fe₃Pt) lay about as far below.", "r²SCAN can give a metal moments that are too large, or that the real one lacks, and can choose the wrong order."], "structure": {"cell": {"a": 6.882}, "sites": [["Hf", "4a", 0, 0, 0], ["Fe", "16e", 0.6255, 0.6255, 0.6255], ["Zn", "4c", 0.25, 0.25, 0.25]], "relaxed_in": "r²SCAN", "before_relaxation": {"source": "a calculated one from the Alexandria database", "space_group": "F-43m", "cell": {"a": 6.803}, "sites": [["Hf", "4a", 0, 0, 0], ["Fe", "16e", 0.6238, 0.6238, 0.6238], ["Zn", "4c", 0.25, 0.25, 0.25]]}}, "values": {"formation_energy_eV_per_atom": -0.058, "energy_above_hull_meV_per_atom": 86, "cohesive_energy_eV_per_atom": 4.47, "band_gap_eV": 0.0, "states_at_fermi_level_per_eV_per_atom": 1.26, "unenhanced_sommerfeld_coefficient_mJ_per_K2_per_mol_of_atoms": 2.97, "density_g_per_cm3": 9.52, "volume_Å3_per_atom": 13.58, "magnetic_order": "ferrimagnetic", "kind_of_order_is_decided_in_this_method": true, "net_moment_μB_per_formula_unit": 8.59, "formation_energy_with_spin_orbit_eV_per_atom": -0.06, "band_gap_with_spin_orbit_eV": 0.0, "states_at_fermi_level_with_spin_orbit_per_eV_per_atom": 1.23, "dimensions_of_bonding": 3, "is_polar": false, "nearest_neighbours_Å": {"Fe–Fe": 2.42, "Fe–Zn": 2.85, "Hf–Fe": 2.85}, "neighbours": {"Hf": "12 Fe at 2.85 Å and 4 Zn at 2.98 Å", "Fe": "6 Fe (3 at 2.42 and 3 at 2.44 Å), 3 Hf at 2.85 Å and 3 Zn at 2.85 Å [icosahedron]", "Zn": "12 Fe at 2.85 Å and 4 Hf at 2.98 Å"}, "lowest_mixture_of_other_formulas": [{"formula": "HfFe5", "space_group": "F-43m", "share_of_atoms": 0.8, "formation_energy_eV_per_atom": -0.133, "structure_is_by_analogy": true}, {"formula": "Hf6Zn23", "space_group": "Fm-3m", "share_of_atoms": 0.114, "formation_energy_eV_per_atom": -0.219, "structure_is_from": "Alexandria"}, {"formula": "Hf5Zn39", "space_group": "C2/m", "share_of_atoms": 0.086, "formation_energy_eV_per_atom": -0.155, "structure_is_by_analogy": true}], "energy_above_that_mixture_meV_per_atom": 86}, "run_times": {"relaxation_and_ground_state": ["The learned potential PET-OMat, first guess at the structure, which DFT may not use (6 atoms): 9 s on 4 vCPUs (AMD EPYC).", "r²SCAN single point, 2 runs (6 atoms, spin-polarised): 13 s (5×5×5 k-mesh) and 20 s (8×8×8 k-mesh, light settings) on 4 vCPUs (AMD EPYC).", "r²SCAN relaxation (6 atoms, 8×8×8 k-mesh, spin-polarised, 8 steps): 22 s on 4 vCPUs (AMD EPYC).", "r²SCAN relaxation, 4 runs (spin-polarised): from 15 s (12 atoms, 256 k-points, 6 steps) to 64 s (6 atoms, 8×8×8 k-mesh, 17 steps) on 16 vCPUs (AMD EPYC), summing to 2.0 min.", "r²SCAN single point, 9 runs: from 5 s (6 atoms, 8×8×8 k-mesh, light settings) to 32 s (12 atoms, 256 k-points, spin-polarised, light settings) on 4 vCPUs (AMD EPYC), summing to 3.1 min.", "r²SCAN single point (12 atoms, 500 k-points, spin-polarised): 13 s on 16 vCPUs (AMD EPYC).", "r²SCAN single point with band energies (6 atoms, 10×10×10 k-mesh, bands at 108 k-points, spin-polarised): 25 s on 4 vCPUs (AMD EPYC).", "r²SCAN single point with density of states (6 atoms, 6×6×6 k-mesh, 12×12×12 k-mesh for the density of states, spin-polarised): 15 s on 4 vCPUs (AMD EPYC).", "r²SCAN+SOC single point with density of states (6 atoms, 6×6×6 k-mesh, 12×12×12 k-mesh for the density of states): 29 s on 16 vCPUs (AMD EPYC).", "Together these used 63 vCPU-minutes."]}}